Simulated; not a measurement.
{"formula": "Cs2NaCo(CN)6", "space_group": "P2_1/c", "property": "relaxed structure and formation energy", "method": {"name": "r²SCAN", "program": "dft", "known_error": "On compounds other than oxides and halides in our tests, it missed measured formation enthalpies by 0.06 eV per atom and volumes by 1.6% on average. Its competing phases and elements may have used one too. Put on one zero, their energies agreed within 0.13 meV per atom in nine of ten, but about one magnetic run in fifty ended in another state."}, "notes": ["A learned potential took the relaxation's first steps, and DFT finished it. No distortion of lower symmetry was looked for, except any that an order of spins or orbitals brings, so the crystal may be unstable against one.", "The hull is built from a list of measured and predicted phases of these elements, in the same method. Most of those were relaxed by a learned potential and then loosely by DFT, which in a few left the potential's cell as it was.", "In our tests the cohesive energies of 22 transition metals missed by 0.4 eV per atom on average, and a compound carries its elements' errors in proportion.", "A label such as C1 counts that element's sites, in the structure's order.", "Our list of phases has no other structure of this formula, so none was compared.", "The gap in r²SCAN is typically 20 to 30% too narrow, by our tests.", "r²SCAN puts the magnetic metals Cr, Fe and Co too low in energy beside many of their compounds, so this crystal's energy above the hull may be too high."], "structure": {"cell": {"a": 7.474, "b": 7.702, "c": 13.078, "beta": 124.71}, "sites": [["Cs", "4e", 0.2366, 0.0492, 0.75], ["Na", "2a", 0, 0, 0], ["Co", "2d", 0.5, 0, 0.5], ["C", "4e", 0.2778, 0.1418, 0.479], ["C", "4e", 0.3338, 0.6976, 0.9757], ["C", "4e", 0.3737, 0.0084, 0.3288], ["N", "4e", 0.1388, 0.2295, 0.465], ["N", "4e", 0.2299, 0.6796, 0.4593], ["N", "4e", 0.2956, 0.0158, 0.2225]], "relaxed_in": "r²SCAN", "before_relaxation": {"source": "a calculated one from the Materials Project", "space_group": "P2_1/c", "cell": {"a": 7.583, "b": 7.683, "c": 13.237, "beta": 124.94}, "sites": [["Cs", "4e", 0.2424, 0.0355, 0.75], ["Na", "2a", 0, 0, 0], ["Co", "2d", 0.5, 0, 0.5], ["C", "4e", 0.2826, 0.1414, 0.4831], ["C", "4e", 0.3378, 0.6988, 0.9793], ["C", "4e", 0.3674, 0.0058, 0.329], ["N", "4e", 0.1447, 0.229, 0.4719], ["N", "4e", 0.2358, 0.676, 0.4652], ["N", "4e", 0.2862, 0.012, 0.2221]]}}, "values": {"formation_energy_eV_per_atom": -0.248, "energy_above_hull_meV_per_atom": 27, "cohesive_energy_eV_per_atom": 5.35, "band_gap_eV": 4.85, "gap_is_direct": true, "least_direct_gap_eV": 4.85, "density_g_per_cm3": 2.7, "volume_Å3_per_atom": 19.34, "magnetic_order": "none", "dimensions_of_bonding": 3, "is_polar": false, "nearest_neighbours_Å": {"C–N": 1.16, "Co–C": 1.87, "Na–N": 2.46, "Cs–N": 3.28}, "neighbours": {"Cs": "8 N at 3.28 to 3.76 Å and 8 C at 3.54 to 3.79 Å [1 more C at 4.09 Å]", "Na": "6 N (2 at 2.46, 2 at 2.48 and 2 at 2.49 Å) [NaN₆ octahedron]", "Co": "6 C at 1.87 Å [CoC₆ octahedron]", "C1 and C2": "1 N at 1.16 Å and 1 Co at 1.87 Å (N–C–Co 179°)", "C3": "1 N at 1.16 Å, 1 Co at 1.87 Å (N–C–Co 179°) and 2 Cs at 3.54 and 3.63 Å", "N1 and N2": "1 C at 1.16 Å, 1 Na at 2.48 to 2.49 Å and 3 Cs at 3.28 to 3.76 Å", "N3": "1 C at 1.16 Å, 1 Na at 2.46 Å and 2 Cs at 3.34 and 3.43 Å"}, "lowest_mixture_of_other_formulas": [{"formula": "CsC2N3", "space_group": "P1", "share_of_atoms": 0.562, "formation_energy_eV_per_atom": -0.25, "structure_is_from": "our own calculations"}, {"formula": "Na2CN2", "space_group": "C2/m", "share_of_atoms": 0.156, "formation_energy_eV_per_atom": -0.58, "structure_is_from": "the Materials Project"}, {"formula": "C", "share_of_atoms": 0.141}, {"formula": "Cs2CN2", "space_group": "C2/m", "share_of_atoms": 0.078, "formation_energy_eV_per_atom": -0.566, "structure_is_from": "the Materials Project"}, {"formula": "Co", "share_of_atoms": 0.062}], "energy_above_that_mixture_meV_per_atom": 27}, "notes_on_the_results": {"notes": ["The formation energy is relative to bcc Cs, bcc Na, ferromagnetic fcc Co (lower in r²SCAN than its usual form), graphite and N₂ molecules.", "The relaxed crystal is itself among the listed phases, one from the Materials Project, and the Materials Project or the COD lists a sample in its space group.", "No moments survive from a start with parallel spins.", "The band gap is direct, at the zone-boundary point k = (0.5, 0.5, −0.5). Here k is in the reciprocal axes of the conventional cell."]}, "run_times": {"relaxation_and_ground_state": ["The learned potential PET-OMat, first guess at the structure, which DFT may not use (32 atoms): 8 s on 4 vCPUs (Intel Xeon).", "r²SCAN single point, 3 runs (32 atoms): from 12 s (18 k-points, spin-polarised) to 21 s (72 k-points) on 16 vCPUs (AMD EPYC), summing to 49 s.", "r²SCAN relaxation (32 atoms, 18 k-points, 5 steps): 15 s on 16 vCPUs (AMD EPYC).", "r²SCAN single point with band energies, 2 runs (32 atoms, 18 k-points): 10 s (bands at 10 k-points) and 16 s (bands at 54 k-points) on 16 vCPUs (AMD EPYC).", "Together these used 25 vCPU-minutes."]}}